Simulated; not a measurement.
{"formula": "NiS3O9", "space_group": "Cc", "property": "surface energy and band edges", "of": {"face": "(1 1 0)", "terminations": ["O, with O at 0.23 Å and O at 0.31 Å beneath it as cut", "O, with S at 0.66 Å beneath it as cut"]}, "method": {"name": "r²SCAN+U (U = 2.4 eV on Ni) on a slab", "program": "dft"}, "notes": ["The cut breaks 5.0 Ni–O (2.01 to 2.16 Å) bonds per nm², for the two new faces together.", "The slab's two sides differ, so its energy and stress are their means, and any pair of numbers is in the order of the terminations.", "With a U, the d or f electrons at a face may have several states, and no other was sought.", "The slab is bare and stoichiometric. A learned potential (PET-OMat) chose its cut.", "The remaining notes are on the crystal's structure and ground state.", "In our tests on oxides of divalent Mn or Ni, the gap in r²SCAN with a U was mostly too narrow, by up to 1.8 eV.", "r²SCAN+U can choose the wrong magnetic order, or give one to a crystal that really has none."], "caution": "Some of these results are doubtful; see the notes after them.", "structure": {"cell": {"a": 13.49, "b": 7.14, "c": 9.301, "beta": 126.18}, "sites": [["Ni", "4a", 0, 0.2507, 0], ["S", "4a", 0.1162, 0.435, 0.81], ["S", "4a", 0.2242, -0.034, 0.8054], ["S", "4a", 0.3537, 0.4674, 0.6361], ["O", "4a", 0.0817, 0.2849, 0.6876], ["O", "4a", 0.061, 0.4341, 0.9056], ["O", "4a", 0.1088, 0.3771, 0.2413], ["O", "4a", 0.1651, 0.0857, 0.1205], ["O", "4a", 0.2625, 0.4004, 0.9569], ["O", "4a", 0.2843, 0.3096, 0.6241], ["O", "4a", 0.3558, 0.0635, 0.4207], ["O", "4a", 0.3892, 0.4, 0.277], ["O", "4a", 0.4547, 0.4273, 0.6246]], "relaxed_in": "r²SCAN+U (U = 2.4 eV on Ni)", "starting_structure": "a calculated one from the Alexandria database", "slab": {"atoms": 78, "thickness_A": 17.9, "surface_cell": {"a": 7.63, "b": 8.41, "gamma": 109.3}}}, "values": {"mean_surface_energy_J_per_m2": null, "ionisation_energy_eV": null, "electron_affinity_eV": null}, "ground_state": {"method": "r²SCAN+U", "program": "dft", "energy_above_hull_meV_per_atom": 43, "magnetic_order": "antiferromagnetic"}, "notes_on_the_results": {"notes": ["As cut, the slab has an electric field inside, from a polar cut or from charge that passes between its sides, and it wasn't relaxed. Another termination of this face needn't have one. Such a field tilts a slab's levels, and makes its energy depend on its thickness. So its figures are unreliable, and none is given as a value.", "The remaining notes are on the crystal's structure and ground state.", "The crystal's relaxation moved far from the starting structure."], "on_the_method": {"known_error": "None applies, since it gives no value."}}, "run_times": {"this_property": ["The learned potential PET-OMat, first guess at the structure, which DFT may not use (26 atoms): 16 s on 4 vCPUs (AMD EPYC).", "The learned potential PET-OMat, screening and relaxations of candidate slabs, 6 runs (at most 96 atoms): from 1.8 min (1 face) to 7.5 min (12 faces) on 16 vCPUs, summing to 21 min.", "r²SCAN+U single point, 34 runs (spin-polarised): from 21 s (26 atoms, 36 k-points) to 27 min (130 atoms, 35 k-points, cell with vacuum) on 16 vCPUs, summing to 3.6 h.", "r²SCAN+U single point (26 atoms, 665 k-points, spin-polarised): 13 s on one H100 GPU.", "r²SCAN+U single point (26 atoms, 42 k-points, spin-polarised): 40 s on 4 vCPUs (AMD EPYC).", "r²SCAN+U relaxation in a fixed cell, 4 runs (4 k-points, spin-polarised, cell with vacuum): from 2.3 min (78 atoms, 9 steps) to 20 min (130 atoms, 24 steps) on 16 vCPUs, summing to 29 min.", "r²SCAN+U single point with band energies, 3 runs (spin-polarised): from 22 s (26 atoms, 3×3×3 k-mesh, bands at 1 k-point) to 9.4 min (130 atoms, 6 k-points, bands at 14 k-points, cell with vacuum) on 16 vCPUs (Intel Xeon), summing to 18 min.", "HSE06 single point with band energies (26 atoms, 3×3×3 k-mesh, bands at 3 k-points, spin-polarised): 2.6 min on 16 vCPUs (Intel Xeon).", "HSE06 single point (78 atoms, 4 k-points, spin-polarised, cell with vacuum): 8.4 min on 16 vCPUs (Intel Xeon).", "Together these used 79 vCPU-hours and 13 s of an H100.", "These runs were for 12 cuts of its faces together."]}}